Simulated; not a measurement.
{"formula": "VWMo", "space_group": "C2/m", "property": "Bader charges", "method": {"name": "r²SCAN, with Bader's analysis of the density", "program": "our DFT code", "known_error": "In our tests on over 100 crystals, our DFT code's and VASP's mean charges of an element differed by 0.01 e in the median, and by about 0.3 e at most, in perchlorates, where our DFT code's match a calculation with all the electrons."}, "notes": ["A Bader charge is not an oxidation state: in a salt it's usually smaller, and in an alloy it also counts how the atoms share the space.", "Our own script averages the atoms' charges, and gives any maximum of the density on a bond between two like atoms of a non-metal or metalloid to those atoms.", "Electrons between the atoms, as in an electride, count as an atom's unless the density has a maximum there.", "The values leave out spin–orbit coupling."], "caution": "The crystal's structure or ground state is in some doubt; see the notes after the results.", "values": {"mean_charges_e": {"V": 0.75, "W": -0.53, "Mo": -0.22}, "mean_basin_volumes_Å3": {"V": 10.6, "W": 17.9, "Mo": 16.2}}, "structure": {"cell": {"a": 9.304, "b": 4.371, "c": 5.358, "beta": 124.87}, "sites": [["V", "4i", 0.1674, 0, 0.2512], ["W", "4i", 0.4994, 0, 0.2472], ["Mo", "4i", 0.1671, 0, 0.7474]], "relaxed_in": "r²SCAN", "starting_structure": "a calculated one from the Alexandria database"}, "ground_state": {"method": "r²SCAN", "program": "our DFT code", "energy_above_hull_meV_per_atom": 5, "magnetic_order": "none"}, "notes_on_the_results": {"notes": ["The remaining notes are on the crystal's structure and ground state.", "Another structure of this formula, one from OQMD in space group I4mm, lies 5 meV per atom below the crystal."]}, "run_times": {"this_property": ["Our DFT code, r²SCAN single point with Bader charges (6 atoms, 972 k-points): 37 s on 4 vCPUs (AMD EPYC)."]}}